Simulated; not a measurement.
{"formula": "Cs2SrMnBr6", "space_group": "P-3m1", "property": "orbital make-up of the electronic states", "method": {"name": "r²SCAN+U+rVV10 (U = 1.7 eV on Mn), with Löwdin's projections of the states", "program": "our DFT code", "known_error": "In our tests on eleven compounds of Cr to Ni, VASP's U, which acts on other orbitals than our DFT code's, gave the d states 1 to 9 points more of the valence edge, in one made the lowest empty state another band's, and moved the d states' centre up by up to 0.4 eV and the anion's p down by up to 0.6 in the five where those were compared, while another choice of orbitals often changes a share by 10 to 60% of itself."}, "notes": ["Our DFT code projects the states on free atoms' orbitals, made orthogonal by Löwdin's method, and our own script averages over energy, so counts and shares are approximate.", "A shell's centre is the mean energy of the middle 80% of its filled states, over all its element's atoms, and its marks are the means around their 10% and 90% points. Its count includes its share of the bonds, so a formally empty shell has one too.", "Energies are from the valence-band top, and states are counted down to −12 eV, or −17 for Cs 5p and Br 4p. A shell may have gaps between its marks, so its centre is a mean and needn't be a level. Weight in a distant band can pull a mark far out, and the centre too.", "The U lowers the filled states of the shell that it acts on and raises the empty ones, so these figures depend on its size.", "The shares of the highest filled and the lowest empty state are means over any states that are degenerate with them. Those within 0.3 eV can differ, since a flatter band nearby can outweigh that state.", "The rest of the states lies in shells that aren't named, such as most elements' outer s, or in no orbital, as between the atoms. Most metals' empty p shells aren't projected on, so their neighbours' counts and shares take in part of that weight.", "The empty d shell of Sr is projected on for the shares, and not for the counts.", "The empty d shell of Cs isn't projected on, so the other atoms' shares take in part of that weight.", "The d shell of Sr is wide enough to take in part of the neighbours' states, so its weight in the filled states can be too high.", "These states are calculated without spin–orbit coupling, which would split Br 4p and Cs 5p.", "The remaining notes are on the crystal's structure and ground state.", "In our tests on five chlorides and bromides, the gap in r²SCAN with a U was up to 1.5 eV too narrow.", "r²SCAN+U+rVV10 can choose the wrong magnetic order, or give one to a crystal that really has none."], "values": {"filled_shells": {"Cs 5p": {"electrons_per_atom": 6.0, "centre_eV": -7.2, "lower_mark_eV": -7.2, "upper_mark_eV": -7.2}, "Mn 3d": {"electrons_per_atom": 5.2, "centre_eV": -3.17, "lower_mark_eV": -3.8, "upper_mark_eV": -1.0}, "Br 4p": {"electrons_per_atom": 5.7, "centre_eV": -1.66, "lower_mark_eV": -3.0, "upper_mark_eV": -0.8}}, "shares_within_0.3_eV_of_the_valence_band_top_percent": {"Br 4p": 77, "Mn 3d": 21, "Sr 4d": 1, "the rest": 1}, "shares_within_0.3_eV_of_the_conduction_band_bottom_percent": {"Mn 3d": 74, "Sr 4d": 14, "Br 4p": 3, "the rest": 9}, "shares_of_the_highest_filled_state_percent": {"Br 4p": 80, "Mn 3d": 19, "the rest": 1}, "shares_of_the_lowest_empty_state_percent": {"Mn 3d": 55, "Sr 4d": 17, "Br 4p": 2, "the rest": 26}}, "structure": {"cell": {"a": 7.696, "c": 7.119}, "sites": [["Cs", "2d", "1/3", "2/3", 0.2945], ["Sr", "1a", 0, 0, 0], ["Mn", "1b", 0, 0, 0.5], ["Br", "6i", 0.1668, 0.8332, 0.7202]], "relaxed_in": "r²SCAN+U+rVV10 (U = 1.7 eV on Mn)", "starting_structure": "a calculated one from the Alexandria database"}, "ground_state": {"method": "r²SCAN+U+rVV10", "program": "our DFT code", "energy_above_hull_meV_per_atom": 45, "magnetic_order": "antiferromagnetic"}, "notes_on_the_results": {"notes": ["The highest energy at which Cs 5p holds most of the states is −7.10 eV, and the next band begins 3.15 eV above that.", "The remaining notes are on the crystal's structure and ground state.", "The spins lie 7.1 Å or more apart and hardly couple, so they would be paramagnetic at all but the lowest temperatures."]}, "run_times": {"this_property": ["Our DFT code, r²SCAN+U+rVV10 single point with density of states, 2 runs (20 atoms, 4×4×4 k-mesh, 8×8×8 k-mesh for the density of states, spin-polarised): 3.0 to 6.8 min each on 16 vCPUs (Intel Xeon).", "Of these, the runs added for the analysis of the shells (methods run: r²SCAN+U+rVV10) used 1.8 vCPU-hours.", "Of these, the runs added for the analysis of the band edges (methods run: r²SCAN+U+rVV10) used 48 vCPU-minutes.", "A calculation may also rest on runs that weren't added for it."]}}